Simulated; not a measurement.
{"formula": "SrNb(PO4)2", "space_group": "C2/m", "property": "electric field gradients and quadrupole couplings", "method": {"name": "r²SCAN", "program": "dft", "known_error": "In our tests on 74 crystals, none a known magnet or with a U, 83 quadrupole couplings lay typically 10% from the measured ones, but small ones can be far off, and in four salts with nearly degenerate d orbitals Fe's Mössbauer splittings were mostly 1.6 to 3 times too large."}, "notes": ["The gradients are for atoms at rest. Vzz is the tensor's principal value of largest size. A coupling is the size of eQVzz/h, for the isotope's tabulated quadrupole moment Q (Stone, IAEA, INDC(NDS)-0833, 2021). A site's number counts its element's sites in the structure's order.", "The gradients are those of the magnetic state, whose order, uneven filling of the orbitals or slight distortion can give a site a gradient or an asymmetry that the structure's symmetry forbids. Where it makes a site's atoms differ, the largest is given. An NQR line leaves out the hyperfine field of that order, which would split it.", "The remaining notes are on the crystal's structure and ground state.", "r²SCAN can choose the wrong magnetic order, or give one to a crystal that really has none."], "caution": "The crystal's structure or ground state is in some doubt; see the notes after the results.", "values": {"sites": {"Sr": {"Vzz_1e21_V_per_m2": -7.1, "asymmetry": 0.56, "isotope": "87Sr", "quadrupole_coupling_size_MHz": 52.4, "highest_NQR_line_MHz": 8.5}, "Nb": {"Vzz_1e21_V_per_m2": -9.51, "asymmetry": 0.53, "Vzz_axis": "at 51° to its shortest bond (to O)", "isotope": "93Nb", "quadrupole_coupling_size_MHz": 73.6, "highest_NQR_line_MHz": 12.0}, "P": {"Vzz_1e21_V_per_m2": -3.34, "asymmetry": 0.6}, "O1": {"Vzz_1e21_V_per_m2": 8.75, "asymmetry": 0.04, "isotope": "17O", "quadrupole_coupling_size_MHz": 5.42, "highest_NQR_line_MHz": 1.62}, "O2": {"Vzz_1e21_V_per_m2": 7.65, "asymmetry": 0.21, "isotope": "17O", "quadrupole_coupling_size_MHz": 4.74, "highest_NQR_line_MHz": 1.41}, "O3": {"Vzz_1e21_V_per_m2": 9.0, "asymmetry": 0.18, "isotope": "17O", "quadrupole_coupling_size_MHz": 5.57, "highest_NQR_line_MHz": 1.66}}}, "structure": {"cell": {"a": 8.212, "b": 5.306, "c": 7.539, "beta": 93.9}, "sites": [["Sr", "2a", 0, 0, 0], ["Nb", "2c", 0, 0, 0.5], ["P", "4i", 0.3657, 0, 0.7266], ["O", "4i", 0.2338, 0, 0.5688], ["O", "4i", 0.2976, 0, 0.9067], ["O", "8j", 0.0306, 0.2596, 0.2952]], "relaxed_in": "r²SCAN", "starting_structure": "a calculated one from the Alexandria database"}, "ground_state": {"method": "r²SCAN", "program": "dft", "energy_above_hull_meV_per_atom": 33, "magnetic_order": "antiferromagnetic"}, "notes_on_the_results": {"notes": ["By Löwdin's projections, Nb's d orbitals hold 3.09 electrons, and dxy + dx²−y² − (dxz + dyz)/2 − dz² is −0.19, with z along the axis of Vzz. These counts move charge from anions to cations, so they compare only between sites with like neighbours, and to about 0.03 electron. A positive imbalance makes Vzz more positive, but uneven p orbitals, which aren't counted, often outweigh it.", "The remaining notes are on the crystal's structure and ground state.", "Without a U, the gap in r²SCAN of a compound with moments on an open d shell can be several times too narrow."]}, "run_times": {"this_property": ["r²SCAN single point with electric field gradients (24 atoms, 128 k-points, spin-polarised): 48 s on 16 vCPUs (AMD EPYC).", "r²SCAN single point (24 atoms, 128 k-points, spin-polarised): 52 s on 16 vCPUs (AMD EPYC).", "Together these used 27 vCPU-minutes."]}}